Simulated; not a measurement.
{"material": "amorphous Si₇₆Zr₁₅Al₉ oxide", "nominal_atomic_percent": {"Al": 3.05, "O": 66.16, "Si": 25.72, "Zr": 5.08}, "how_its_cells_were_made": "The learned potential PET-MAD-S 1.6 cooled 6 melts of about 100 atoms (starting temperature 4000 to 4500 K) at 88 to 99 K/ps, with its pressure corrected to DFT's, to 45% of their starting temperature, and then to 300 K in a few ps. VASP, in r²SCAN+rVV10 without spin, then relaxed each glass's atoms and volume at 0 K. Springs kept the hot anions from pairing. So fast a quench leaves more disorder than a real glass has, and the composition may really crystallise or unmix.", "cells": 6, "density": {"method": "The volume that VASP's r²SCAN+rVV10 gave after the learned potential's quench.", "known_error": "It was 4% from the measured density (root mean square) in 45 oxide glasses and dense films.", "caution": "Some of these results are doubtful; see the notes after them.", "g_per_cm3": 2.66, "notes_on_the_results": {"caution": ["In cell 2, 9.1% of the volume lies over 2.2 Å from any atom, where another cell of this glass has 2%. Such holes can put the density, the conductivity and the dielectric constants far under a dense film's."]}}, "thermal_conductivity": {"method": "Calculated by the harmonic theory of Allen and Feldman, in r²SCAN+rVV10 without spin, by our plane-wave PAW DFT code. That relaxed each cell's atoms again at its volume, to 0.003 eV/Å, and found its force constants by perturbation theory, at 500 eV and Γ. They were interpolated to 4×4×4 wavevectors, with the long-ranged forces of the Born charges. A mode's diffusivity sums its couplings to the others by the heat flux, and we gave that sum's delta function a Gaussian's standard deviation of 1.4 to 1.5 meV, which is four spacings of the lower half of the modes. The modes have Bose–Einstein statistics, and the structure is frozen at every temperature. Anharmonicity, the long free paths of sound waves, any electrons' heat and a film's interfaces are left out.", "known_error": "It usually reads low, and it failed its check on films. For about 55 bulk oxide glasses at room temperature, it gave a median 0.8 of the measured value, and 0.65 to 1.1 for eight in ten. About a quarter of those were measured as diffusivities, which we multiplied by our own heat capacities. For 19 oxide and nitride films the median was 0.8 too, but that range was 0.5 to 1.6, and it predicted the changes between one laboratory's films no better than assuming none. In–Zn and In–Ga–Zn oxides read 0.45 to 0.75, and no oxide of Hf or Zr could be checked. Other temperatures are nearly unchecked, and the cold values can be much lower still, as Si₃N₄'s was at 100 K.", "numerical_tests": "In tests on three to fourteen oxide cells each, other k-points, a higher cutoff or HSE06 moved the value at 300 K by under 2%. Twice the atoms moved Al₂O₃'s by 2%, and SiO₂'s by −1 ± 8%. VASP's force constants, with our own sum, agreed within 3% in two cells.", "at_300_k_w_per_m_k": 0.784, "its_standard_error_over_the_cells": 0.02, "by_cell_at_300_k_w_per_m_k": {"1": 0.822, "2": 0.684, "3": 0.804, "4": 0.842, "5": 0.758, "6": 0.792}, "thermal_diffusivity_at_300_k_mm2_per_s": 0.445, "by_temperature_w_per_m_k": {"100 K": 0.406, "150 K": 0.554, "200 K": 0.655, "250 K": 0.728, "300 K": 0.784, "400 K": 0.861, "500 K": 0.91, "600 K": 0.943}}, "minimum_thermal_conductivity": {"method": "Cahill and Pohl's formula, for comparison, with the speeds of sound from Voigt's averages of VASP's r²SCAN+rVV10 elastic constants. For those a learned potential proposed how the ions follow a strain.", "known_error": "For about 75 oxides and nitrides, the value at 300 K was a median 1.0 times the measured one, and 0.7 to 1.6 for eight in ten. Such cells' Young's moduli average about a fifth under the measured ones, so the speeds are probably a tenth low.", "longitudinal_and_transverse_speeds_km_per_s": [5.4, 3.25], "at_300_k_w_per_m_k": 0.98, "at_high_temperature_w_per_m_k": 1.1}, "thermodynamics": {"method": "Our harmonic sums over the same r²SCAN+rVV10 modes of our DFT code, at constant volume.", "known_error": "They weren't checked against measurements. They leave out anharmonicity, expansion, the glass transition and the configurational entropy.", "heat_capacity_j_per_g_k": {"100 K": 0.244, "150 K": 0.379, "200 K": 0.492, "250 K": 0.586, "300 K": 0.663, "400 K": 0.78, "500 K": 0.858, "600 K": 0.911}, "vibrational_entropy_at_300_k_j_per_k_and_mole_of_atoms": 15.0, "zero_point_energy_mev_per_atom": 98.1}, "vibrations": {"method": "Our sums over the same harmonic r²SCAN+rVV10 modes and Allen–Feldman diffusivities of our DFT code, with the cells pooled. A participation ratio is 1 where all atoms share a mode's energy equally.", "known_error": "They weren't checked against measurements. In four cells of various glasses, VASP's wavenumbers agreed within about 5 cm⁻¹ (root mean square). So small a cell describes the lowest band poorly, and overstates a localised mode's participation ratio.", "columns": ["per cent of the modes", "their mean diffusivity in mm²/s", "per cent of the conductivity at 300 K", "their mean participation ratio at Γ", "per cent of the infrared intensity at Γ, by the Born charges of every cell"], "by_wavenumber_per_cm": {"0 to 100": [6.5, 0.837, 19.5, 0.38, 0.2], "100 to 200": [12.6, 0.66, 29.0, 0.46, 0.7], "200 to 300": [12.8, 0.484, 20.1, 0.44, 2.2], "300 to 400": [13.0, 0.356, 13.5, 0.45, 5.4], "400 to 500": [11.2, 0.273, 7.7, 0.42, 9.9], "500 to 600": [6.9, 0.206, 3.0, 0.31, 5.0], "600 to 700": [5.7, 0.243, 2.4, 0.3, 5.2], "700 to 800": [6.2, 0.224, 1.9, 0.25, 5.4], "800 to 900": [5.4, 0.104, 0.6, 0.16, 8.5], "900 to 1000": [5.0, 0.136, 0.5, 0.12, 18.2], "1000 to 1100": [7.5, 0.202, 0.9, 0.2, 27.7], "1100 to 1200": [6.0, 0.266, 0.7, 0.18, 9.6], "1200 to 1300": [1.2, 0.221, 0.1, 0.07, 2.0]}}, "dielectric_response": {"method": "Perturbation theory in r²SCAN+rVV10 by our DFT code, on a shifted 2×2×2 mesh, with the ions' part from the harmonic modes at Γ. One soft mode can dominate that part in a cell, so these are medians over every cell.", "known_error": "These weren't themselves checked against measurements. In 356 oxide cells both constants were a median 2% above those of a method in VASP, whose static constant erred by about 25% against measured oxides. That one was 1.6 to 1.8 times too high for five of nine films with much La or Zr, and only 0.4 to 0.6 of the four highest measured constants, those of Nb₂O₅, SrTa₂O₆, LaLuO₃ and a bismuth borate.", "electronic_dielectric_constant": 2.46, "static_dielectric_constant": 5.24, "mean_born_charges_e": {"Al": 2.66, "O": -1.73, "Si": 3.3, "Zr": 4.25}}, "run_times": ["r²SCAN+rVV10 relaxation, perturbation theory with a field and Allen–Feldman sums in our DFT code, 6 runs (98 to 103 atoms): 388 to 684 s each on 16 vCPUs (AMD EPYC)."]}